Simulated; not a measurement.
{"formula": "Fr2NaInBr6", "space_group": "Fm-3m", "property": "spin–orbit splittings at the band edges", "method": {"name": "r²SCAN with spin–orbit coupling", "program": "dft", "known_error": "In our tests on 11 semiconductors with no atom heavier than tellurium, r²SCAN's split-off energies were typically 5% under the measured ones (in Carrier and Wei, arXiv:cond-mat/0403409), while its gaps are usually too narrow, and its spin splittings have had only one test against measurement (Sakano et al., arXiv:1205.3005)."}, "notes": ["The bands, and so the gap, were made self-consistent with spin–orbit coupling, with no atom moved.", "The crystal has an inversion, which with time reversal keeps every level twofold, so no band's spins are split.", "The remaining notes are on the crystal's structure and ground state.", "Nearly all the compounds of Fr from which the hull is built are copies of like elements' compounds, so a missing competing phase is likelier than usual.", "The gap of a halide in r²SCAN+rVV10 is typically 25 to 35% too narrow, by our tests.", "With spin–orbit coupling a gap in r²SCAN+rVV10 is usually too narrow, so it needn't be nearer the real one than the gap without."], "structure": {"cell": {"a": 11.105}, "sites": [["Fr", "8c", 0.25, 0.25, 0.25], ["Na", "4a", 0, 0, 0], ["In", "4b", 0.5, 0.5, 0.5], ["Br", "24e", 0.2588, 0, 0]], "relaxed_in": "r²SCAN+rVV10", "starting_structure": "a guess, made by putting other elements into another crystal's structure, with its cell estimated from like compounds, by learned potentials and a fit to DFT's volumes"}, "values": {"r²SCAN_gap_without_the_coupling_eV": 2.48, "r²SCAN_gap_with_the_coupling_eV": 2.37, "valence_top_at": "Γ", "conduction_bottom_at": "Γ", "valence_split_off_energy_eV": 0.3, "valence_spin_splitting_meV": 0, "valence_spin_splitting_coefficient_α_eV_Å": 0, "conduction_spin_splitting_meV": 0, "conduction_spin_splitting_coefficient_α_eV_Å": 0}, "ground_state": {"method": "r²SCAN+rVV10", "program": "dft", "energy_above_hull_meV_per_atom": 0, "magnetic_order": "none"}, "notes_on_the_results": {"notes": ["Without the coupling, the valence edge at Γ is a threefold level. With it, the edge there is fourfold, counting spins, and the nearest twofold level lies 297 meV lower, which is taken as the split-off energy. Another fourfold level lies between them, 190 meV from the edge. It is taken as part of a second threefold level, which without the coupling lies 307 meV from the edge. Both assignments rest on the levels' degeneracies, and their orbitals weren't examined.", "Without the coupling, the conduction edge isn't a threefold level that lies clear of the other bands, so it gets no split-off energy."]}, "run_times": {"this_property": ["r²SCAN single point, 2 runs (10 atoms): 10 s (3×3×3 k-mesh) and 16 s (5×5×5 k-mesh) on 4 vCPUs (Intel Xeon).", "r²SCAN single point with band energies, 2 runs (10 atoms, 3×3×3 k-mesh): 15 s (bands at 2 k-points) and 20 s (bands at 20 k-points) on 4 vCPUs (Intel Xeon).", "r²SCAN+SOC single point with band energies (10 atoms, 3×3×3 k-mesh, with a search for the band edges over many further k-points): 58 s on 16 vCPUs (Intel Xeon).", "Together these used 20 vCPU-minutes."]}}